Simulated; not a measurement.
{"fragment": "CH3O", "formula": "CH3O", "covered_by": "F*, 8 in the cell, or 7.1 a nm²", "face": "Mo(110)", "about": "Part of a network of reactions for the thermal atomic layer deposition of Mo on itself. The slab was cut from the crystal at rev-vdW-DF2's lattice (a = 3.149 Å), and is 6.7 Å thick, with its lowest 50% of atoms held. In rev-vdW-DF2's tests of this slab with Cl, CO and an adatom, a finer k-mesh than the energies' moved an energy of adsorption by up to 0.03 eV (1.5%), a wider cell (where the site was the same) by 0.02 eV (0.8%), and more held layers by 0.02 eV (0.9%), where the percentages are of those energies' mean size. ", "method": "Plane-wave PAW DFT in our DFT code. rev-vdW-DF2 made the structures and vibrations, from starts that learned potentials proposed, and r²SCAN+rVV10, optB88-vdW and RPBE are single points on those structures. optB88-vdW is close kin to rev-vdW-DF2, so their agreement shows little. RPBE has no dispersion, so it binds large fragments too weakly, to the slab and to each other. A star marks what is adsorbed. Energies are electronic, with no zero-point energy unless they say so. PET-MAD ran with D3 dispersion. The slab is Mo64, with its lowest 32 atoms held, in a cell of 1.12 nm² by 22.5 Å, with a dipole correction. Its k-mesh is 2×2 shifted for structures and 3×3 for energies, which are extrapolated from a Gaussian smearing of 0.2 eV. Each energy had a search for lower electronic states. rev-vdW-DF2's also tested for a magnet, and the other methods have spin only where it found one. In a bond or a structure the slab's atoms are marked (s) and the layer's (l), and z is from the slab's highest atom under the layer alone. Atoms count as bonded within 1.22 times the sum of their covalent radii plus 0.1 Å, and hollows of different stacking aren't told apart. Wavenumbers are with the slab held still, so by the reduced mass the stretch of a bond to one of its atoms is too low, by up to about half where that atom is much the lighter. The layer is held still too, so the stretch of a heavy atom's bond to one of its light atoms can be several times too low. The layer's copies are spectators, and whatever the equation names is added to them. Every structure has that same count, which stay whole on the slab but are arranged anew, and its energy is taken against the layer alone, as its own search arranged it, which needn't be the lowest way. What is added can squeeze the spectators into the rest of a small cell, which can cost more than on a wide face at this coverage. Only a metal atom that is added, bare or in a complex, may bond to spectators, and not if one of its ligands is their like. Any other bond to one counts as another species, and so as another step. Whether such a layer would form, or last at a process's temperature, isn't tested here.", "the_layer_alone_in_rev-vdW-DF2": {"copies_by_their_bonds": {"F to 2 Mo": 8}}, "known_errors": ["Against 9 binding energies of H, O and small molecules on Ru, Rh and Ir, derived from measurements, the mean absolute error was 0.33 eV (29% of the mean size) in rev-vdW-DF2, 0.49 (43%) in r²SCAN+rVV10, 0.33 (29%) in optB88-vdW and 0.29 (25%) in RPBE. In rev-vdW-DF2, all of them were too strong. RPBE's error is mostly that of NH₃ and two alkanes, which it binds too weakly or not at all. In rev-vdW-DF2, 7 differences between them of over 0.2 eV (0.61 on average) were 25% off, and 100% had the right sign. So rev-vdW-DF2 missed our pass mark (0.2 eV and 25%, with differences under 50% off and 85% right in sign). Trends between faces are barely tested. No measured case had a halogen, a precursor or a large ligand, or was on Mo or a compound.", "That check is of clean faces. Among spectators only two values were checked, water's binding among O on Ru and CO's barrier to burning among O on Rh (with 0.44 of a layer, against the measured 0.5), and the mean absolute error was 0.18 eV (20% of the mean size) in rev-vdW-DF2, 0.33 (37%) in r²SCAN+rVV10, 0.18 (21%) in optB88-vdW and 0.27 (30%) in RPBE. These are too few for a pass.", "A lower arrangement may exist. A fragment that is no step's reactant has seldom had such a start.", "Of 161 random states and tops on covered faces, a search twice as long from another seed found one lower by over 0.1 eV for 29 (18%), by 1.12 eV at most, and only a higher one for 25. It found one for 1 of the 2 that had none.", "In 14 random cases with no spin in the narrower cells, VASP's r²SCAN+rVV10 gave the saddles' heights over their two ends within 0.008 eV of this program's on average (1.0% of their mean size), and 0.04 eV at worst."], "search": "The learned potential PET-MAD relaxed 56 starts, and then 32 changes to the lowest. Some were set aside, as it broke up (1 start). Another learned potential relaxed the lowest again. DFT relaxed 4 of the proposed structures.", "reaction": "CH4(g) + H2O(g) → CH3O* + 1.5 H2(g)", "its_energy_eV": {"covered": {"rev-vdW-DF2": -0.4, "r²SCAN+rVV10": -0.51, "optB88-vdW": -0.5, "RPBE": 0.58, "range": "1.09 eV, 219% of their mean size (0.11 eV without RPBE)", "signs": "differ, but only by RPBE's"}, "clean": {"rev-vdW-DF2": -0.54, "r²SCAN+rVV10": -0.57, "optB88-vdW": -0.63, "RPBE": 0.31}}, "rise_from_the_clean_face_eV": {"rev-vdW-DF2": 0.13, "r²SCAN+rVV10": 0.06, "optB88-vdW": 0.13, "RPBE": 0.27, "range": "0.21 eV, 142% of their mean size (0.07 eV without RPBE)", "signs": "agree"}, "in_rev-vdW-DF2": {"bonded": "O to 3 Mo", "bonded_on_the_clean_face": "O to 3 Mo", "bonds_to_the_slab_Å": {"O5–Mo(s)": [2.11, 2.17, 2.17]}, "own_bonds_Å": {"C1–H2": 1.1, "C1–H3": 1.1, "C1–H4": 1.1, "C1–O5": 1.45}, "bader_charge_e": -0.51, "bader_charges_e": {"C1": 0.43, "H2": 0.06, "H3": 0.05, "H4": 0.06, "O5": -1.11}, "work_function_eV": {"the_layer_alone": 5.54, "with_it": 4.94}, "wavenumbers_cm-1": "98 125 148 315 353 412 943 1130 1137 1409 1426 1430 2957 3045 3054", "to_the_nearest_spectators_Å": ["O5–F(l) 2.63", "O5–F(l) 2.82", "H3–F(l) 2.90"], "structure_Å": "C1 0.00 0.00 2.86; H2 0.89 -0.50 3.25; H3 -0.02 1.06 3.16; H4 -0.91 -0.51 3.20; O5 0.05 -0.06 1.41; Mo(s) 1.42 0.90 0.03; Mo(s) -1.22 0.82 -0.01; Mo(s) -0.38 -1.72 0.09; F(l) 2.68 -0.07 1.45; F(l) -2.63 0.81 1.61; F(l) -0.71 3.40 1.59"}, "run_times": ["a search for a fragment's layers with the learned potential PET-MAD (90 atoms): 5,253 s on 16 vCPUs (AMD EPYC).", "anneals by molecular dynamics, and relaxations with a learned potential, and not DFT (72 atoms): 98 s on one shared H100.", "relaxations with a learned potential, and not DFT, 2 runs (72 to 77 atoms): 1 to 2 s each on one shared H100.", "rev-vdW-DF2 relaxation of a slab in our DFT code, 8 runs (72 to 77 atoms): 40 to 180 s each on 16 vCPUs (AMD EPYC).", "rev-vdW-DF2 single point on a slab in our DFT code, with a search for lower electronic states, 3 runs (72 to 77 atoms): 21 to 308 s each on 16 vCPUs (AMD EPYC).", "a search for a fragment's poses with the learned potential PET-MAD (69 atoms): 102 s on 16 vCPUs (AMD EPYC).", "a search for a fragment's poses among spectators with the learned potential PET-MAD (77 atoms): 175 s on 16 vCPUs (AMD EPYC).", "r²SCAN+rVV10 single point on a slab in our DFT code, with a search for lower electronic states, 2 runs (72 to 77 atoms): 111 to 175 s each on 16 vCPUs (AMD EPYC).", "optB88-vdW single point on a slab in our DFT code, with a search for lower electronic states, 2 runs (72 to 77 atoms): 48 to 75 s each on 16 vCPUs (AMD EPYC).", "RPBE single point on a slab in our DFT code, with a search for lower electronic states, 2 runs (72 to 77 atoms): 32 to 72 s each on 16 vCPUs (AMD EPYC, Intel Xeon).", "rev-vdW-DF2 force constants of an adsorbate by finite differences in our DFT code (77 atoms): 447 s on 16 vCPUs (AMD EPYC)."]}